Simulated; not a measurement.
{"material": "amorphous SiO₂/largely crystalline HfO₂ with an oxide layer of 75% Mg and 25% Ta", "family": "dipole layers between amorphous silica and largely crystalline hafnia", "design": {"dopant": "Mg", "codopant": "Ta", "share": 25}, "added_cations_1e14_per_cm2": {"Mg": 5.44, "Ta": 1.81}, "method": "Learned potentials made this structure. NEP89 quenched the two films, and PET-MAD relaxed them, and then, with every mass set to 25 u, melted the middle of the stack at 5000 K, held it at 3200 K for 4.5 ps, cooled it to 1400 K in 9 ps and then to 100 K, and relaxed it. r²SCAN at 500 eV (PAW, Γ point, dipole correction) then relaxed it for up to 12 steps, towards 0.12 eV/Å. Atoms tagged 0 stayed where the potentials put them, and those tagged 2 moved as one body. The undoped stacks' and crystalline oxides' values were calculated beforehand in the DFT code, with the same PAW files. A threshold shift is the vacuum step of a blank, which is the same stack with a layer of HfO₂, less this stack's.", "check_against_measurements": "This method missed its check: for six elements, differences between mean shifts were 0.32 V off, where 0.25 was allowed and predicting no change gives 0.44. That supports a large change's direction, and not its size. The other quantities are unchecked.", "limits": "There is no silicon channel, gate metal or fixed charge, and the layer was put at the interface by hand. The potentials have no explicit long-range electrostatics. PET-MAD's energies favour large dipoles more than r²SCAN's do, so it probably exaggerates differences between layers. The slab's free faces can set its gap. The melt's height is fixed by an assumed volume for each oxide, which the added thickness mostly repeats.", "note": "This is one small glass. Its step scatters from glass to glass by 0.6 to 1.2 V, depending on the layer, so only the mean of many is a prediction. A state's shares are as the DFT code divides it among the atoms, and another division would give other shares.", "zero_of_the_shifts": "The blank only adds HfO₂ to HfO₂, which should shift nothing, yet its vacuum step lies 0.26 ± 0.05 V from that of the stack with no layer, for an unknown cause. So the zero of these shifts is unsure by about that much, and those from the blank were mostly more negative than the measured ones.", "threshold_shift_of_all_cells_V": {"mean": -0.267, "standard_error": 0.081, "cells": 128, "mean_from_the_stack_with_no_layer": -0.003}, "r2SCAN": {"vacuum_step_hafnia_less_silica_eV": 0.36, "slab_gap_eV": 3.557, "highest_filled_state_shares": {"Si": 0.0, "O": 0.95, "Hf": 0.04, "Mg": 0.0, "Ta": 0.0}, "lowest_empty_state_shares": {"Si": 0.1, "O": 0.52, "Hf": 0.01, "Mg": 0.14, "Ta": 0.23}, "threshold_shift_V": -2.226, "largest_force_left_eV_per_angstrom": 0.375, "dopants": {"Mg": {"effective_coordination_number": 4.07, "oxygen_bond_angstrom": 2.02, "share_of_its_oxygens_on_Si": 0.52, "share_of_its_oxygens_on_Hf": 0.52}, "Ta": {"effective_coordination_number": 4.83, "oxygen_bond_angstrom": 1.938, "share_of_its_oxygens_on_Si": 0.55, "share_of_its_oxygens_on_Hf": 0.45}}, "Si_O_Si_bridges": 40, "oxygens_on_one_Si": 16, "O_O_bonds": 0}, "structure_from_the_learned_potentials": {"cell_angstrom": [10.5, 10.5, 29.0], "elements": "Si O O O O Si O Si O O O O O O O O Si O O O O Si Si O Si Si Si Si O O O O O O O O O Si O O O Si Si O O O Si O Si Si Si Si O O Si O O O O O O O Si Si O O Si Si O Si O O O O O O O Hf O O O O O O Hf Hf Hf Hf Hf Hf Hf O O Hf Hf Hf Hf Hf Hf Hf Hf Hf Hf O O O O O Hf O O O Hf O O Hf O O O O O O O O O O O O O Hf O O Hf O O O O O Hf O O O O O Mg O O Mg Mg O O Mg O Ta O Ta O Mg O O O Mg O", "tags": "0000011001100101111111111000100010000001101111100111010010010100111111102211121211121211122221211111122122122111212211122212221222112222111221121111111111111111111", "positions_angstrom": [[9.438, 1.567, 7.594], [3.667, 6.087, 7.754], [10.252, 8.343, 5.974], [7.912, 2.169, 7.747], [0.241, 3.894, 8.876], [0.597, 9.312, 10.988], [0.094, 0.276, 14.348], [0.986, 3.529, 7.502], [6.335, 0.138, 7.509], [6.618, 3.306, 11.874], [5.506, 9.141, 11.178], [3.45, 8.221, 9.277], [4.907, 9.695, 5.617], [0.262, 2.112, 11.374], [9.073, 8.654, 8.473], [0.21, 4.736, 11.34], [2.578, 6.036, 15.019], [8.198, 1.564, 10.734], [1.426, 4.916, 15.252], [4.812, 2.698, 13.54], [1.045, 8.996, 12.485], [6.124, 7.618, 11.042], [6.453, 2.865, 13.471], [2.016, 6.812, 13.661], [9.79, 4.75, 9.867], [6.342, 1.71, 7.864], [2.511, 9.424, 8.687], [1.383, 8.343, 6.177], [7.319, 6.577, 15.205], [2.467, 2.821, 7.625], [5.47, 8.047, 7.557], [5.261, 2.635, 7.048], [6.819, 4.099, 14.427], [9.355, 0.16, 6.814], [1.267, 4.969, 6.828], [10.402, 2.577, 6.738], [9.43, 6.233, 9.214], [3.481, 10.419, 6.029], [10.253, 1.352, 8.988], [1.72, 9.952, 10.004], [5.45, 6.75, 9.803], [2.72, 5.62, 6.507], [0.879, 3.375, 12.146], [8.345, 4.032, 10.059], [6.139, 2.308, 9.411], [5.685, 6.876, 12.398], [0.71, 3.49, 15.315], [7.583, 8.795, 6.229], [6.082, 9.27, 6.694], [3.569, 2.071, 12.757], [4.749, 10.024, 12.332], [9.058, 7.683, 9.755], [2.229, 6.995, 5.744], [9.805, 10.235, 11.01], [9.071, 9.065, 6.885], [2.196, 9.582, 5.459], [9.316, 6.985, 13.577], [1.453, 8.596, 7.783], [3.56, 4.339, 5.841], [7.719, 7.744, 10.649], [3.37, 10.364, 7.669], [10.456, 7.853, 10.645], [4.518, 7.212, 8.566], [3.714, 2.834, 6.528], [7.428, 1.634, 13.837], [9.417, 7.924, 16.137], [8.493, 7.607, 14.783], [7.26, 2.851, 10.481], [0.33, 3.212, 13.663], [9.734, 1.247, 10.511], [2.518, 3.206, 12.138], [3.457, 1.497, 5.598], [0.352, 9.793, 21.515], [3.856, 2.019, 21.723], [9.607, 3.324, 15.805], [8.564, 0.603, 16.214], [5.769, 0.666, 19.267], [7.355, 0.547, 23.104], [8.869, 0.715, 19.183], [7.351, 9.793, 21.517], [3.814, 3.449, 17.83], [7.363, 3.235, 17.686], [2.142, 3.401, 19.863], [5.603, 6.954, 23.535], [7.451, 4.646, 19.316], [3.854, 0.545, 23.102], [10.246, 9.855, 16.282], [7.398, 9.933, 19.5], [1.948, 7.513, 18.126], [2.103, 8.384, 21.999], [9.104, 3.137, 22.019], [9.102, 4.511, 23.488], [2.105, 1.697, 23.539], [9.134, 7.323, 18.291], [5.604, 8.384, 21.999], [9.214, 2.183, 17.873], [2.066, 2.099, 18.028], [5.4, 2.111, 17.914], [5.618, 7.775, 17.881], [3.884, 4.669, 19.422], [3.683, 10.06, 19.382], [7.353, 5.804, 23.114], [3.853, 5.804, 23.113], [4.108, 5.821, 14.474], [9.103, 6.953, 23.534], [5.602, 9.758, 23.466], [5.301, 5.962, 18.74], [2.101, 4.511, 23.488], [5.605, 3.136, 22.02], [8.024, 9.148, 14.452], [9.011, 3.357, 19.764], [1.999, 0.684, 19.528], [0.353, 5.803, 23.112], [1.739, 9.322, 15.632], [3.852, 4.544, 21.534], [0.354, 0.547, 23.102], [7.468, 8.62, 17.98], [5.97, 1.319, 16.211], [9.105, 5.886, 19.799], [0.352, 4.545, 21.533], [5.603, 4.512, 23.488], [7.354, 4.546, 21.533], [2.183, 8.62, 19.897], [0.354, 2.022, 21.724], [9.106, 9.756, 23.467], [2.102, 6.953, 23.533], [0.332, 0.869, 17.5], [3.854, 7.267, 21.717], [0.352, 7.267, 21.716], [9.104, 8.383, 22.0], [5.8, 9.006, 16.112], [2.699, 6.793, 16.42], [2.105, 3.136, 22.019], [9.104, 1.696, 23.541], [7.353, 7.267, 21.716], [7.356, 2.022, 21.725], [2.29, 5.927, 19.379], [5.651, 3.476, 19.815], [0.406, 4.823, 19.437], [5.606, 1.696, 23.541], [2.105, 9.758, 23.468], [0.305, 8.799, 17.997], [9.053, 8.616, 19.934], [3.849, 9.792, 21.514], [9.196, 1.728, 14.551], [4.149, 0.93, 11.71], [3.737, 0.91, 17.781], [3.837, 7.224, 13.078], [7.843, 4.709, 16.038], [2.675, 1.167, 13.779], [5.648, 10.324, 13.611], [0.39, 6.932, 12.656], [7.756, 5.873, 17.7], [6.674, 10.352, 15.218], [0.308, 6.216, 17.94], [1.805, 10.027, 13.97], [5.615, 8.619, 19.798], [0.302, 10.111, 19.546], [1.705, 2.454, 15.979], [0.349, 3.382, 18.073], [3.509, 9.162, 12.982], [6.009, 5.803, 14.041], [3.792, 8.588, 17.962]]}, "structure_after_r2SCAN": {"cell_angstrom": [10.5, 10.5, 29.0], "elements": "Si O O O O Si O Si O O O O O O O O Si O O O O Si Si O Si Si Si Si O O O O O O O O O Si O O O Si Si O O O Si O Si Si Si Si O O Si O O O O O O O Si Si O O Si Si O Si O O O O O O O Hf O O O O O O Hf Hf Hf Hf Hf Hf Hf O O Hf Hf Hf Hf Hf Hf Hf Hf Hf Hf O O O O O Hf O O O Hf O O Hf O O O O O O O O O O O O O Hf O O Hf O O O O O Hf O O O O O Mg O O Mg Mg O O Mg O Ta O Ta O Mg O O O Mg O", "tags": "0000011001100101111111111000100010000001101111100111010010010100111111102211121211121211122221211111122122122111212211122212221222112222111221121111111111111111111", "positions_angstrom": [[9.438, 1.567, 7.594], [3.667, 6.087, 7.754], [10.252, 8.343, 5.974], [7.912, 2.169, 7.747], [0.241, 3.894, 8.876], [0.58, 9.336, 10.991], [0.308, 0.424, 14.213], [0.986, 3.529, 7.502], [6.335, 0.138, 7.509], [6.622, 3.582, 11.725], [5.62, 9.37, 10.949], [3.45, 8.221, 9.277], [4.907, 9.695, 5.617], [0.321, 2.062, 11.392], [9.073, 8.654, 8.473], [0.169, 4.689, 11.251], [2.684, 6.434, 14.982], [8.228, 1.678, 10.783], [1.272, 5.549, 14.755], [4.872, 2.966, 13.412], [1.01, 9.099, 12.503], [6.173, 7.81, 10.958], [6.503, 3.241, 13.339], [2.158, 7.696, 14.024], [9.773, 4.758, 9.829], [6.342, 1.71, 7.864], [2.511, 9.424, 8.687], [1.383, 8.343, 6.177], [6.95, 7.224, 15.412], [2.467, 2.821, 7.625], [5.47, 8.047, 7.557], [5.261, 2.635, 7.048], [6.859, 4.521, 14.261], [9.355, 0.16, 6.814], [1.267, 4.969, 6.828], [10.402, 2.577, 6.738], [9.43, 6.233, 9.214], [3.481, 10.419, 6.029], [10.253, 1.352, 8.988], [1.719, 9.961, 9.998], [5.473, 6.822, 9.809], [2.72, 5.62, 6.507], [0.927, 3.416, 12.015], [8.322, 4.054, 9.878], [6.145, 2.288, 9.404], [5.711, 7.204, 12.363], [0.816, 3.988, 15.087], [7.583, 8.795, 6.229], [6.082, 9.27, 6.694], [3.659, 2.237, 12.651], [4.874, 10.298, 12.092], [9.112, 7.691, 9.759], [2.229, 6.995, 5.744], [9.768, 10.24, 10.963], [9.071, 9.065, 6.885], [2.196, 9.582, 5.459], [8.996, 6.98, 13.774], [1.453, 8.596, 7.783], [3.56, 4.339, 5.841], [7.766, 7.808, 10.626], [3.37, 10.364, 7.669], [10.489, 7.878, 10.63], [4.518, 7.212, 8.566], [3.714, 2.834, 6.528], [7.589, 2.077, 13.65], [9.485, 8.374, 15.941], [8.297, 8.0, 14.82], [7.266, 2.925, 10.422], [0.416, 3.389, 13.554], [9.736, 1.266, 10.52], [2.556, 3.312, 12.003], [3.457, 1.497, 5.598], [0.602, 10.256, 21.271], [4.107, 2.482, 21.479], [9.754, 3.743, 15.637], [8.695, 0.945, 15.906], [6.014, 1.108, 18.991], [7.605, 1.009, 22.86], [9.099, 1.087, 18.852], [7.601, 10.255, 21.273], [4.084, 3.938, 17.601], [7.576, 3.635, 17.472], [2.422, 3.88, 19.608], [5.853, 7.416, 23.291], [7.681, 5.1, 19.085], [4.105, 1.008, 22.858], [10.418, 10.305, 16.175], [7.608, 10.318, 19.248], [2.199, 8.013, 17.931], [2.353, 8.847, 21.756], [9.354, 3.6, 21.775], [9.352, 4.974, 23.244], [2.355, 2.159, 23.295], [9.38, 7.727, 18.098], [5.854, 8.846, 21.755], [9.445, 2.688, 17.728], [2.323, 2.605, 17.808], [5.633, 2.581, 17.681], [5.851, 8.189, 17.52], [4.164, 5.163, 19.184], [3.966, 10.516, 19.11], [7.603, 6.266, 22.87], [4.103, 6.266, 22.869], [3.992, 6.031, 14.118], [9.353, 7.415, 23.29], [5.852, 10.22, 23.222], [5.695, 6.37, 18.492], [2.351, 4.974, 23.244], [5.855, 3.598, 21.776], [7.983, 9.457, 14.201], [9.229, 3.767, 19.538], [2.232, 1.143, 19.244], [0.603, 6.265, 22.868], [1.964, 9.691, 15.729], [4.102, 5.006, 21.29], [0.604, 1.009, 22.858], [7.68, 8.946, 17.756], [6.134, 1.921, 15.891], [9.362, 6.328, 19.612], [0.602, 5.007, 21.289], [5.853, 4.974, 23.244], [7.604, 5.008, 21.289], [2.439, 9.096, 19.646], [0.604, 2.484, 21.48], [9.356, 10.219, 23.223], [2.352, 7.415, 23.289], [0.564, 1.427, 17.171], [4.104, 7.73, 21.474], [0.603, 7.729, 21.472], [9.354, 8.845, 21.756], [5.926, 9.697, 16.009], [3.079, 6.846, 16.448], [2.356, 3.598, 21.775], [9.355, 2.158, 23.297], [7.603, 7.729, 21.472], [7.606, 2.484, 21.481], [2.554, 6.428, 19.198], [5.882, 3.924, 19.582], [0.703, 5.323, 19.222], [5.856, 2.158, 23.298], [2.355, 10.221, 23.224], [0.478, 9.243, 17.835], [9.261, 9.058, 19.708], [4.099, 10.254, 21.27], [9.417, 2.04, 14.334], [4.248, 1.204, 11.503], [3.972, 1.385, 17.529], [3.828, 7.523, 12.85], [8.029, 4.97, 15.845], [2.84, 1.254, 13.668], [5.758, 10.69, 13.357], [0.309, 7.297, 13.358], [8.21, 6.145, 17.424], [6.823, 10.892, 14.97], [0.59, 6.697, 17.705], [2.017, 10.07, 13.943], [5.826, 9.072, 19.519], [0.539, 10.579, 19.346], [1.997, 3.191, 15.761], [0.588, 3.885, 17.883], [3.618, 9.413, 12.678], [5.967, 6.199, 14.041], [4.018, 9.018, 17.69]]}, "run_times": ["melt and quench of 2 cells with the learned potential PET-MAD, 64 runs (163 atoms): 2,509 to 5,820 s each on 4 vCPUs (AMD EPYC, Intel Xeon).", "r²SCAN relaxation, 128 runs (163 atoms): 96 to 949 s each on 16 vCPUs (AMD EPYC, Intel Xeon).", "HSE06 single point, 4 runs (163 atoms): 372 to 1,101 s each on 16 vCPUs (AMD EPYC, Intel Xeon)."]}